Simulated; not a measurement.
{"formula": "Sr2TaNbO6", "space_group": "Fm-3m", "property": "Bader charges", "method": {"name": "r²SCAN, with Bader's analysis of the density", "program": "our DFT code", "known_error": "In our tests on over 100 crystals, our DFT code's and VASP's mean charges of an element differed by 0.01 e in the median, and by about 0.3 e at most, in perchlorates, where our DFT code's match a calculation with all the electrons."}, "notes": ["A Bader charge is not an oxidation state: in a salt it's usually smaller, and in an alloy it also counts how the atoms share the space.", "Our own script averages the atoms' charges, and gives any maximum of the density on a bond between two like atoms of a non-metal or metalloid to those atoms.", "Electrons between the atoms, as in an electride, count as an atom's unless the density has a maximum there.", "The values leave out spin–orbit coupling."], "values": {"mean_charges_e": {"Sr": 1.63, "Ta": 2.69, "Nb": 2.39, "O": -1.39}, "mean_basin_volumes_Å3": {"Sr": 16.6, "Ta": 9.5, "Nb": 10.1, "O": 13.1}}, "structure": {"cell": {"a": 8.073}, "sites": [["Sr", "8c", 0.25, 0.25, 0.25], ["Ta", "4a", 0, 0, 0], ["Nb", "4b", 0.5, 0.5, 0.5], ["O", "24e", 0.2481, 0, 0]], "relaxed_in": "r²SCAN", "starting_structure": "a calculated one from the Alexandria database"}, "ground_state": {"method": "r²SCAN", "program": "our DFT code", "energy_above_hull_meV_per_atom": 47, "magnetic_order": "none"}, "run_times": {"this_property": ["Our DFT code, r²SCAN single point with Bader charges (10 atoms, 864 k-points): 9 s on 4 vCPUs (AMD EPYC)."]}}